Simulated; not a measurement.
{"formula": "ZnIn4Ga5", "space_group": "C2", "property": "optical response and colour of a metal", "method": {"name": "r²SCAN", "program": "dft", "known_error": "In our tests on 21 metals, its reflectance near 633 nm missed the measured one by 4 percentage points in the median, but by 19 to 28 in copper, TiN and AuAl₂, and in an earlier test by 38 in VN."}, "notes": ["The spectrum is that of independent particles, without local fields or spin–orbit coupling. The free electrons' damping isn't calculated, but taken as 0.1 eV. The transitions between bands are smeared by 0.1 eV, and their lifetimes, which would smooth peaks and dips, are left out.", "A reflectance is a flat surface's at normal incidence, and the colour is that of its mirror reflection in daylight. They and ε are means over polarisations. The film is free-standing and has that mean ε, and the sunlight is AM1.5G. The sphere is far smaller than the wavelength, and a value for a range is a mean over photon energy.", "The lowest plasmon is taken as the first energy at which ε₁ rises through zero with an ε₂ under 2, or under 5 if that zero is sharp. The strongest peak of energy loss can lie far higher. Over 8 eV ε₁ often grazes zero, so the plasmon can be many eV wide, and another zero could have counted. Its energy hasn't been tested against measurement."], "structure": {"cell": {"a": 11.818, "b": 5.718, "c": 8.434, "beta": 131.91}, "sites": [["Zn", "2a", 0, 0, 0], ["In", "4c", 0.0594, 0.2301, 0.3625], ["In", "4c", 0.1931, 0.7319, 0.7725], ["Ga", "2a", 0, 0.4696, 0], ["Ga", "4c", 0.1039, 0.7345, 0.3474], ["Ga", "4c", 0.2455, 0.7351, 0.1745]], "relaxed_in": "r²SCAN", "starting_structure": "a calculated one from the Alexandria database"}, "values": {"unscreened_plasma_energy_of_free_electrons_eV": 6.85, "least_unscreened_plasma_energy_over_polarisations_eV": 6.34, "polarisation_of_plasmon_and_onset": "in the direction in which the crystal conducts best", "lowest_plasmon_eV": 12.42, "interband_onset_eV": null, "reflectance_percent": {"450 nm": 87, "550 nm": 87, "633 nm": 87, "650 nm": 87}, "permittivity_at_633_nm": {"ε1": -43, "ε2": 25}, "interband_ε2": {"0.5 eV": 210, "0.75 eV": 135, "1 eV": 104, "1.25 eV": 76, "1.5 eV": 47, "2 eV": 23, "3 eV": 7.1, "5 eV": 1.8}, "plasmonic_quality_−ε1/ε2_at_633_nm": 1.8, "colour_CIELAB": {"L*": 95, "a*": 0, "b*": 0, "C*": 0}, "sunlight_absorbed_by_an_opaque_piece_percent": 13, "daylight_through_a_10_nm_film_percent": 11, "width_of_hyperbolic_range_eV": 0.0, "absorption_of_a_small_sphere_in_water_um2_per_um3": {"400 to 700 nm": 4.3, "700 to 1350 nm": 1.1}, "mean_interband_ε2_from_800_to_2500_nm": 107}, "ground_state": {"method": "r²SCAN", "program": "dft", "energy_above_hull_meV_per_atom": 61, "magnetic_order": "none"}, "notes_on_the_results": {"notes": ["The free electrons' plasma energy is 6.85 eV (7.5 along b, 6.6 along a and 6.3 perpendicular to the ab plane). The plasmon is given for light polarised in the direction in which the crystal conducts best. With the transitions between bands, the lowest plasmon lies at 12.42 eV, where that polarisation's ε₁ rises through zero and ε₂, with the free electrons' part, is 0.16.", "For light polarised in the direction in which the crystal conducts best, the ε₂ of the transitions between bands is already over 1 at 0.3 eV, the lowest energy that is looked at, so no onset is given. A clear window, in which it stays under 1 just above the plasmon, is looked for only where the plasmon lies under 5 eV.", "The absorption of a small sphere of it in water has no strong, clear peak between 0.5 and 5 eV, but rises to 66 μm² per μm³ by 5 eV. The sphere's plasmon needs ε₁ near −3.5 and a small ε₂.", "The remaining notes are on the crystal's structure and ground state.", "The crystal's relaxation began in space group P1 with 10 atoms in the primitive cell, and ended within 0.03 Å of the higher symmetry of space group C2."]}, "run_times": {"this_property": ["r²SCAN single point with independent-particle optics (10 atoms, 336 k-points, 129 bands, k·p interpolation between the k-points): 2.4 min on 16 vCPUs (AMD EPYC)."]}}